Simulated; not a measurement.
{"formula": "NbFeRuIr", "space_group": "Pmmm", "property": "magnetocrystalline anisotropy and orbital moments", "method": {"name": "r²SCAN with spin–orbit coupling, in the projected form, by second variation, summed by tetrahedra", "program": "dft", "known_error": "On 20 ferromagnetic metals in our tests, given their measured structures and orders, it had the measured easy direction for 16 and the anisotropy constant within a factor of two for 10, but another order can reverse its sign. r²SCAN has no unique form for spins that can tilt. On 60 random magnets with small cells, in the DFT code but with smearing, older PAW data and coarser k-meshes, the spin–orbit part in its multicollinear form, which we trust less, differed from the projected form's by a median of 21%, and had the other sign for 6. In the projected form, second variation came within 10% of self-consistent runs for 56 of the 58 of those that had both."}, "notes": ["With so heavy an element, second variation can be a third off a self-consistent result.", "The anisotropy is for 0 K, and includes the dipolar energy. We haven't tested the orbital moments against measurements.", "The remaining notes are on the crystal's structure and ground state.", "r²SCAN puts the magnetic metals Cr, Fe and Co too low in energy beside many of their compounds, so one that has been made can seem unstable, most of all where that element is among its competing phases.", "r²SCAN can give a metal moments that are too large, or that the real one lacks, and can choose the wrong order."], "values": {"anisotropy_constant_MJ_per_m3": 1.12, "anisotropy_energy_meV_per_magnetic_atom": 0.4, "easy_axis": "b", "hard_axis": "c", "direction_is_clear_of_the_k_point_error": true, "orbital_moments_μB": {"spins along b": {"Fe": 0.06}, "spins along a": {"Fe": 0.046}}}, "structure": {"cell": {"a": 3.565, "b": 3.964, "c": 4.061}, "sites": [["Nb", "1a", 0, 0, 0], ["Fe", "1g", 0, 0.5, 0.5], ["Ru", "1f", 0.5, 0.5, 0], ["Ir", "1d", 0.5, 0, 0.5]], "relaxed_in": "r²SCAN", "starting_structure": "a calculated one from the Alexandria database"}, "ground_state": {"method": "r²SCAN", "program": "dft", "energy_above_hull_meV_per_atom": 67, "magnetic_order": "antiferromagnetic"}, "notes_on_the_results": {"notes": ["In the calculated order, spins are parallel out to 3.57 Å, and opposed in all of the Fe–Fe pairs at 3.96 Å and in all at 4.06 Å. The real crystal's pattern can be another.", "Spin–orbit coupling is added to the collinear state by second variation. In r²SCAN the spin moments within atomic spheres are Fe ±2.92 μB.", "The easiest direction is b. Spins along a cost 0.40 meV per magnetic atom more, and along c, the hardest, 1.02. The barrier between the first two is K = 1.12 MJ/m³, to within about 0.06 from the k-points and how they are summed.", "In meV per magnetic atom, the energy along a less that along b is made of +0.41 from spin–orbit coupling in second variation with smearing, +0.03 from removing the smearing and −0.04 from the dipolar fields between the atoms (without a sample's shape). Half the change in each element's spin–orbit energy is Nb +0.04, Fe −0.01, Ru −0.01, Ir +0.35. That splits what two elements cause together equally between them, and would add up to the first part if second order were exact.", "Orbital moments are means over a site's atoms, projected on orthogonalised (Löwdin) atomic orbitals, in second variation, and positive where parallel to the atom's spin.", "The dipolar part is summed over the spin density of the run without spin–orbit coupling. It leaves out each atom's field on itself, taking an atom to be all the points that lie nearest to it.", "In its projected form, r²SCAN sees the spin density only along the direction that is being tested, so a tilt of the spins away from that direction has no exchange field.", "The finest k-mesh has 11,664 points. The directions' energies are summed on it by tetrahedra, which have no smearing but converge more slowly with the k-mesh. The density, the spin and orbital moments and the elements' shares have a Gaussian smearing of 0.1 eV. The PAW data and the cutoff, of 627 eV, are the defaults of the DFT code."]}, "run_times": {"this_property": ["r²SCAN single point (8 atoms, 432 k-points, spin-polarised): 38 s on 4 vCPUs (Intel Xeon).", "NumPy and SciPy, dipolar sum over the spin density: 6 s on 4 vCPUs (Intel Xeon).", "r²SCAN single point with force-theorem magnetic anisotropy, continued from the converged state, 2 runs (8 atoms, 432 k-points, spin-polarised): 8.2 min (3,456-point k-mesh for the non-self-consistent bands) and 19 min (11,664-point k-mesh for the non-self-consistent bands) on 4 vCPUs (Intel Xeon).", "Together these used 1.9 vCPU-hours."]}}